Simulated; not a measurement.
{"formula": "Pu3BiH3", "space_group": "Pm-3n", "property": "electric field gradients and quadrupole couplings", "method": {"name": "r²SCAN", "program": "dft", "known_error": "In our tests on 74 crystals, none a known magnet or with a U, 83 quadrupole couplings lay typically 10% from the measured ones, but small ones can be far off, and in four salts with nearly degenerate d orbitals Fe's Mössbauer splittings were mostly 1.6 to 3 times too large."}, "notes": ["The gradients are for atoms at rest. Vzz is the tensor's principal value of largest size. A coupling is the size of eQVzz/h, for the isotope's tabulated quadrupole moment Q (Stone, IAEA, INDC(NDS)-0833, 2021).", "Spin–orbit coupling is left out, which can move the gradients at and beside Pu and Bi. In our tests it moved some heavy elements' by next to nothing, and Bi's in Bi₂Se₃ by over half.", "The gradients are those of the magnetic state, whose order, uneven filling of the orbitals or slight distortion can give a site a gradient or an asymmetry that the structure's symmetry forbids. Where it makes a site's atoms differ, the largest is given. An NQR line leaves out the hyperfine field of that order, which would split it.", "Our tests had no ²H.", "The remaining notes are on the crystal's structure and ground state.", "A partly filled 5f shell has several states in r²SCAN, and a calculation can end in one that is up to 0.1 eV per atom above the lowest, with another gap and another ranking of the magnetic orders. In our tests, r²SCAN's volumes for metals with moments on plutonium ran from 6% too small to 10% too large.", "The ground state's moments on plutonium are the spins alone, without the orbital moments that spin–orbit coupling brings. The real moments on plutonium, and their order, may be quite different, and in many such metals they vanish.", "DFT can miss strong correlation in the 5f bands of plutonium, so the real states at the Fermi level may be quite different.", "r²SCAN can give a metal moments that are too large, or that the real one lacks, and can choose the wrong order."], "values": {"sites": {"Pu": {"Vzz_1e21_V_per_m2": null}, "Bi": {"Vzz_1e21_V_per_m2": 0.0}, "H": {"Vzz_1e21_V_per_m2": 0.25, "asymmetry": 0.0, "Vzz_axis": "along ⟨100⟩", "isotope": "2H", "quadrupole_coupling_size_MHz": 0.017, "highest_NQR_line_MHz": 0.013}}}, "structure": {"cell": {"a": 6.378}, "sites": [["Pu", "6c", 0.25, 0, 0.5], ["Bi", "2a", 0, 0, 0], ["H", "6d", 0.25, 0.5, 0]], "relaxed_in": "r²SCAN", "starting_structure": "a calculated one from the Alexandria database"}, "ground_state": {"method": "r²SCAN", "program": "dft", "energy_above_hull_meV_per_atom": 30, "magnetic_order": "ferromagnetic"}, "notes_on_the_results": {"notes": ["In 10²¹ V/m², Vzz comes out as +7.27 (asymmetry 0.00) at Pu. That isn't given as a value, since the f shell may be partly filled, and this calculation can't be relied on for which of its orbitals are filled.", "Among the atoms of H, Vzz lies along 3 different directions."]}, "run_times": {"this_property": ["r²SCAN single point with electric field gradients, 2 runs (14 atoms, spin-polarised): 50 s (500 k-points) and 69 s (686 k-points) on 16 vCPUs (Intel Xeon)."]}}